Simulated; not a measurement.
{"formula": "GeRuSe", "space_group": "Pmn2_1", "property": "Raman spectrum", "method": {"name": "harmonic modes at Γ, from force constants, Born charges and Raman tensors by perturbation theory in r²SCAN, with Placzek's formula for a powder's areas at 532 nm and 300 K, off resonance", "program": "The DFT code, with our own scripts for the modes, their symmetries and their areas", "known_error": "In our tests on 40 insulators, half of 110 measured Raman lines were met within 1.4%, and nine in ten within 7%; the line of largest area was the one that is measured strongest in 8 of 10 crystals (whose spectra we took from memory), and no efficiency was set against a measured one."}, "notes": ["Strongest means of largest area. Widths aren't calculated, and a narrow line may stand taller.", "Only a few kinds of bond are examined in naming a mode's motion, so it may also stretch others.", "Stability away from Γ wasn't calculated."], "caution": "Some of these results are doubtful; see the notes after them.", "structure": {"cell": {"a": 3.025, "b": 5.504, "c": 6.245}, "sites": [["Ge", "2a", 0, 0.0681, 0], ["Ru", "2a", 0, 0.2595, 0.348], ["Se", "2a", 0, 0.4218, 0.728]], "relaxed_in": "r²SCAN", "starting_structure": "a calculated one from the Alexandria database"}, "values": {"lines_allowed_by_symmetry": 15, "strongest_line_cm-1": 103, "strongest_line_percent_of_area": 22, "strongest_line_efficiency_1e-9_per_cm_per_sr": 10000, "total_efficiency_1e-9_per_cm_per_sr": 48000, "lines": [{"frequency_cm-1": 103, "symmetry": "A2", "area_percent_of_strongest": 100, "kinetic_energy_and_motion": "Ge 99%"}, {"frequency_cm-1": 126, "symmetry": "B1", "area_percent_of_strongest": 29, "kinetic_energy_and_motion": "Ge 71%; stretches Ru–Ge"}, {"frequency_cm-1": 138, "symmetry": "A2", "area_percent_of_strongest": 2, "kinetic_energy_and_motion": "Se 55%, Ru 45%"}, {"frequency_cm-1": 143, "symmetry": "A1", "area_percent_of_strongest": 65, "kinetic_energy_and_motion": "Ge 54%, Se 26%, Ru 20%"}, {"frequency_cm-1": 163, "symmetry": "B2", "area_percent_of_strongest": 8, "kinetic_energy_and_motion": "Ge 56%, Ru 23%, Se 21%"}, {"frequency_cm-1": 191, "symmetry": "A1", "area_percent_of_strongest": 68, "kinetic_energy_and_motion": "Ru 46%, Ge 34%, Se 20%"}, {"frequency_cm-1": 206, "symmetry": "B2", "area_percent_of_strongest": 9, "kinetic_energy_and_motion": "Ru 78%, Se 19%; stretches Ru–Se"}, {"frequency_cm-1": 210, "symmetry": "A1", "area_percent_of_strongest": 27, "kinetic_energy_and_motion": "Se 70%, Ru 16%"}, {"frequency_cm-1": 211, "symmetry": "A2", "area_percent_of_strongest": 2, "kinetic_energy_and_motion": "Ru 54%, Se 45%; stretches Ru–Se"}, {"frequency_cm-1": 227, "symmetry": "B1", "area_percent_of_strongest": 3, "kinetic_energy_and_motion": "Se 54%, Ru 46%; stretches Ru–Se"}, {"frequency_cm-1": 232, "symmetry": "B2", "area_percent_of_strongest": 7, "kinetic_energy_and_motion": "Se 56%, Ge 38%"}, {"frequency_cm-1": 256, "symmetry": "A1", "area_percent_of_strongest": 17, "kinetic_energy_and_motion": "Ge 52%, Se 28%, Ru 20%; stretches Ru–Ge"}, {"frequency_cm-1": 282, "symmetry": "B2", "area_percent_of_strongest": 42, "kinetic_energy_and_motion": "Ru 48%, Se 40%; stretches Ru–Se and Ru–Ge"}, {"frequency_cm-1": 284, "symmetry": "A1", "area_percent_of_strongest": 78, "kinetic_energy_and_motion": "Ru 58%, Se 25%, Ge 17%; stretches Ru–Se and Ru–Ge"}, {"frequency_cm-1": 291, "symmetry": "B2", "area_percent_of_strongest": 6, "kinetic_energy_and_motion": "Ge 62%, Se 34%; stretches Ru–Ge"}], "optical_modes_by_where_symmetry_allows_them": {"Raman": "3A2", "Raman and infrared": "5A1 + 2B1 + 5B2"}, "mean_electronic_permittivity": 19.34}, "ground_state": {"method": "r²SCAN", "program": "dft", "energy_above_hull_meV_per_atom": 34, "magnetic_order": "none"}, "notes_on_the_results": {"notes": ["The line at 284 cm⁻¹ is 78% as strong as the strongest, so the calculation's error could make them change places.", "In the vibration at 103 cm⁻¹, with the largest move of an atom taken as 0.1 Å, the first-order changes of length include −0.06 to +0.06 Å for Ru–Ge (2.42 to 2.54 Å long, and changing most at 2.54).", "With a least direct gap of only 0.91 eV in r²SCAN, the Raman strengths are rough, and in our test a gap of 1.2 eV gave ZnO the wrong strongest line. They grow fast as a gap narrows, so any error in the gap shows in them, and a laser of 2.33 eV that is near the real gap, or above it, gives other strengths, by resonance.", "Polar modes are given at their transverse frequencies, with only the Raman area that is scattered within about 15 cm⁻¹ of those. Their longitudinal and oblique waves scatter at other frequencies, up to 316 cm⁻¹, and are left out of the lines, the total and the shares.", "The remaining notes are on the crystal's structure and ground state.", "At its size, the gap in r²SCAN is typically 20 to 40% too narrow, by our tests, and can be under half the real one."]}, "run_times": {"this_property": ["r²SCAN DFPT Γ-point phonons, permittivity and Born charges with their ground state (6 atoms, 224 k-points, further k-points of its own for the field's response): 24 s on 16 vCPUs (AMD EPYC).", "r²SCAN DFPT Raman tensors and χ⁽²⁾ with their ground state (6 atoms, 128 k-points, 840-point k-mesh for the density and further k-points of its own for the field's response): 2.9 min on 16 vCPUs (AMD EPYC).", "Together these used 53 vCPU-minutes."]}}